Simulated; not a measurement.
{"formula": "Hg2BeTe3", "space_group": "Cmc2_1", "property": "point defect", "of": {"defect": "Te vacancy", "site": ["Te", "8b", 0.1506, 0.1866, 0.391]}, "method": {"name": "DD-RSH-CAM supercell at one k-point, with the atoms held where r²SCAN+rVV10 left them after a search in PBEsol, and corrected for its size", "program": "VASP 6.6.1, with our DFT code for the band gap and the permittivities, and pydefect 0.10.1 for the correction", "known_error": "Seven anion vacancies' levels were 0.2 eV from measured ones on average."}, "notes": ["Charges from +2 to −4 were calculated, in a supercell of 48 atoms whose images lie 10.5 Å apart. There, at one mean-value k-point, away from Γ, VASP relaxed 21 defect structures with PBEsol, and then, with r²SCAN+rVV10, the best at each charge that the defect held. A relaxation stops, often at its first step in the second functional, once it is predicted to gain under 4 meV more in the first or 8 meV in the second, and that gain is counted. One that runs out of steps may have up to 50 meV left. The size correction (after Kumagai and Oba) uses a static permittivity of 15.8 to 15.9 by axis. Of two sites it is on the one that is lowest at a charge of +2, by 0.39 eV in PBEsol. Its other charges were started only there, and on another site its levels may differ.", "VASP then ran DD-RSH-CAM on six of the defect's structures and on the perfect cell, with the atoms held. Those are the states that were stable in r²SCAN or might become so, and the hybrid hasn't tested any other charge. The valence-band top is the perfect cell's highest level, moved by r²SCAN's step from its k-point to the true top, and the gap of 1.4 eV is DD-RSH-CAM's by our DFT code. These values leave out spin–orbit coupling, which narrows the ground state's gap by 0.25 eV. DD-RSH-CAM's share of exact exchange falls from 100% at short range to 10% at long range, which is the inverse of the crystal's electronic permittivity, and is half way between at 0.4 Å.", "The remaining notes are on the crystal's structure and ground state.", "Without spin–orbit coupling, a narrow gap in r²SCAN+rVV10 of a compound of Sb, Te, Hg or Tl can be too wide as well as too narrow.", "With spin–orbit coupling a gap in r²SCAN+rVV10 is usually too narrow, so it needn't be nearer the real one than the gap without."], "caution": "Some of these results are doubtful; see the notes after them.", "structure": {"cell": {"a": 13.102, "b": 7.596, "c": 7.195}, "sites": [["Hg", "8b", 0.1584, 0.1696, 0], ["Be", "4a", 0, 0.3459, 0.494], ["Te", "4a", 0, 0.3686, 0.8377], ["Te", "8b", 0.1506, 0.1866, 0.391]], "relaxed_in": "r²SCAN+rVV10", "starting_structure": "a calculated one from the Open Quantum Materials Database"}, "values": {"host_band_gap_eV": 1.43, "stable_charges": [2, 0, -2], "transition_levels": [{"charges": "+2/0", "above_valence_band_eV": 0.38, "below_conduction_band_eV": 1.05}, {"charges": "0/-2", "above_valence_band_eV": 1.13, "below_conduction_band_eV": 0.3}]}, "ground_state": {"method": "r²SCAN+rVV10", "program": "our DFT code", "energy_above_hull_meV_per_atom": 13, "magnetic_order": "none"}, "notes_on_the_results": {"notes": ["As the Fermi level rises through the gap, the defect's charge goes from +2 to 0, then −2. (+2/0) lies 0.38 eV above the valence-band top and 1.05 eV below the conduction-band bottom. It takes more than one electron at once (negative U), and there the charge +1 lies 0.58 eV higher. (0/−2) lies 1.13 eV above the valence-band top and 0.30 eV below the conduction-band bottom. It takes more than one electron at once (negative U), and there the charge −1 lies 0.20 eV higher.", "Counting from the valence-band top, the study from r²SCAN+rVV10's energies, in HSE06's gap of 1.2 eV, has (+2/0) at 0.10 eV; (0/−2) at 0.87 eV. That puts (+2/0) 1.12 eV and (0/−2) 0.35 eV below HSE06's conduction-band bottom.", "At a charge of +2, its nearest Be (at first 2.43 Å away) moves about 0.6 Å outwards, and its 3 nearest Hg (at first 2.83 Å away) move about 0.6 Å outwards. At a charge of 0, one Hg atom nearby moves 2.3 Å, into the empty site, and then has 2 Hg at 3.13 Å, 1 Be at 3.45 Å and 2 Te at 3.67 Å. At a charge of −2, one Hg atom nearby moves 2.1 Å towards the site, and then has 1 Be at 2.42 Å and 1 Hg at 2.96 Å, while one other Hg atom moves 1.8 Å.", "That near the conduction-band bottom, and at so high a charge, (0/−2) may not lie in the gap at all, given the error of the correction for the cell's size. Not every starting structure settled in the search for a distortion that traps an electron at a charge of +2, so a lower state at a charge of +1 may have been missed.", "At a charge of 0 it has in effect become Hg on Te's site beside a vacancy of Hg. No barrier to that change was calculated, so a plain vacancy may persist, with other levels. Only the nearest neighbours are listed, so longer bonds may be left out."]}, "run_times": {"this_property": ["Our DFT code, r²SCAN DFPT permittivity and Born charges with their ground state (12 atoms, 72 k-points, further k-points of its own for the field's response): 99 s on 16 vCPUs (AMD EPYC).", "Our DFT code, RPA@r²SCAN dielectric matrix at one q-point with its ground state (12 atoms, 2 k-points, 1,493 empty bands, 150 eV screening cutoff): 44 s on 16 vCPUs (AMD EPYC).", "Our DFT code, DD-RSH-CAM single point (12 atoms, 48 k-points): 4.5 min on 16 vCPUs (AMD EPYC).", "Our DFT code, DD-RSH-CAM's screened stand-in single point with band energies (12 atoms, 48 k-points, bands at 1 k-point): 4.2 min on 16 vCPUs (AMD EPYC).", "Our DFT code, r²SCAN single point, 2 runs (12 atoms): 13 s (36 k-points) and 36 s (120 k-points) on 4 vCPUs (AMD EPYC).", "Our DFT code, r²SCAN single point with band energies (12 atoms, 72 k-points, bands at 76 k-points): 22 s on 16 vCPUs (Intel Xeon).", "Our DFT code, r²SCAN single point with band energies, 2 runs (12 atoms, bands at 4 k-points): 16 s (64 k-points) and 22 s (72 k-points) on 4 vCPUs.", "Our DFT code, HSE06 single point with band energies (12 atoms, 48 k-points, bands at 1 k-point): 4.3 min on 16 vCPUs (AMD EPYC).", "Our DFT code, r²SCAN DFPT Γ-point phonons, permittivity and Born charges with their ground state (12 atoms, 72 k-points, further k-points of its own for the field's response): 1.9 min on 16 vCPUs (AMD EPYC).", "pydefect, finite-size charge corrections, 32 runs: 2 to 5 s each on 4 vCPUs, summing to 83 s.", "Its runs, timed or not, include those on the perfect crystal, and the semilocal search for the defect's structures."]}}